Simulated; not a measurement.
{"formula": "Ca2Ag5Zn4", "space_group": "Fmmm", "property": "plasma frequency and Fermi velocity", "method": {"name": "r²SCAN", "program": "The DFT code and BoltzTraP2 26.3.1", "known_error": "In our tests on 28 metals, its plasma frequencies missed the measured ones by 13% in the median and were mostly too high, most of all in the magnets Fe and FeSn, at 1.7 and 2.6 times the measured."}, "notes": ["BoltzTraP2 interpolated the bands from 1151 irreducible k-points. The sums over the Fermi surface are at 300 K, without spin–orbit coupling. The plasma frequency is Drude's, unscreened. All electrons are taken to have one mean free path λ, which isn't calculated. Correlations that make electrons heavier are left out."], "values": {"plasma_frequency_eV": 5.15, "rms_fermi_velocity_1e5_m_per_s": 7.15, "resistivity_times_mean_free_path_1e-16_ohm_m2": 14.5, "lowest_plasma_frequency_eV": 4.63, "highest_plasma_frequency_eV": 5.76, "resistivity_times_mean_free_path_along_best_axis_1e-16_ohm_m2": 12.0, "resistivity_times_mean_free_path_along_worst_axis_1e-16_ohm_m2": 16.9}, "structure": {"cell": {"a": 5.77, "b": 9.386, "c": 16.41}, "sites": [["Ca", "8i", 0, 0, 0.3654], ["Ag", "4a", 0, 0, 0], ["Ag", "8e", 0.25, 0.25, 0], ["Ag", "8f", 0.25, 0.25, 0.25], ["Zn", "16m", 0, 0.1512, 0.131]], "relaxed_in": "r²SCAN", "starting_structure": "a calculated one from the Alexandria database"}, "ground_state": {"method": "r²SCAN", "program": "dft", "energy_above_hull_meV_per_atom": 58, "magnetic_order": "none"}, "notes_on_the_results": {"notes": ["The plasma frequency is 5.76 eV along c, 5.01 along b and 4.63 along a, with a root mean square of 5.15. On their own k-mesh, these sums have 0.40 states per eV and atom at the Fermi level.", "The resistivity times λ is 12.0 × 10⁻¹⁶ Ω m² along c, 15.6 along b and 16.9 along a, with a harmonic mean of 14.5."]}, "run_times": {"this_property": ["r²SCAN single point with band energies, 7 runs (11 atoms, 245 k-points): from 14 s (bands at 176 k-points) to 48 s (bands at 320 k-points) on 16 vCPUs, summing to 3.8 min.", "BoltzTraP2, band interpolation and Boltzmann transport, 4 runs (11 atoms, 6 bands): from 6 s (72 irreducible k-points) to 15 s (1,151 irreducible k-points) on 4 vCPUs (AMD EPYC), summing to 39 s.", "Together these used 64 vCPU-minutes."]}}